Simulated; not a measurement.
{"formula": "Mg2FeTaO6", "space_group": "R3", "property": "effective masses", "method": {"name": "r²SCAN+U without spin–orbit coupling or phonons, as the bare bands' conductivity masses, averaged over each edge's carriers at 300 K", "program": "The DFT code and BoltzTraP2 26.3.1"}, "notes": ["A carrier's mass is the harmonic mean over directions.", "The distance to the next band is the least at one k-point, among the states within 0.1 eV of the edge.", "Spin–orbit coupling on its heavy atoms can change the masses markedly.", "The moments are held in their order, which a real crystal may have lost at 300 K. Another order, even of nearly the same energy, can halve or double a heavy mass.", "Values are capped at 50 mₑ. A heavier mass is only rough, and the interpolation's noise can make it far too light.", "These masses can depend strongly on the U, and with the same U two codes differed by a quarter in one of our tests. Real carriers in such a crystal may hop as small polarons, which are left out.", "The remaining notes are on the crystal's structure and ground state.", "In our tests on oxides, the gap in r²SCAN with a U missed measured ones by 0.5 eV on average, and was about as often too wide as too narrow.", "r²SCAN+U can choose the wrong magnetic order, or give one to a crystal that really has none."], "caution": "Some of these results are doubtful; see the notes after them.", "values": {"electron_mass_mₑ": 42, "electron_masses_by_direction_mₑ": {"in the ab plane": 29, "along c": "over 50"}, "electron_density_of_states_mass_mₑ": 26, "effective_density_of_conduction_states_at_300_K_per_cm3": 3.3e+21, "distance_to_the_next_conduction_band_of_its_spin_eV": 0.02, "hole_mass_mₑ": 4.5, "hole_masses_by_direction_mₑ": {"in the ab plane": 3.7, "along c": 7.3}, "hole_density_of_states_mass_mₑ": 5.0, "effective_density_of_valence_states_at_300_K_per_cm3": 2.8e+20, "distance_to_the_next_valence_band_of_its_spin_eV": 0.0}, "structure": {"cell": {"a": 5.14, "c": 13.881}, "sites": [["Mg", "3a", 0, 0, 0], ["Mg", "3a", 0, 0, 0.4987], ["Fe", "3a", 0, 0, 0.7129], ["Ta", "3a", 0, 0, 0.2084], ["O", "9b", 0.0373, 0.348, 0.2726], ["O", "9b", 0.042, 0.6832, 0.7746]], "relaxed_in": "r²SCAN+U (U = 2.5 eV on Fe)", "starting_structure": "a calculated one from the Alexandria database"}, "ground_state": {"method": "r²SCAN+U", "program": "dft", "energy_above_hull_meV_per_atom": 29, "magnetic_order": "antiferromagnetic"}, "notes_on_the_results": {"notes": ["Electrons: 28.8 mₑ in the ab plane and 370 along c, with a harmonic mean of 41.6. Their density-of-states mass, with all bands and valleys, is 26.0 mₑ. At the edge's own wavevector, the next band of its spin lies 0.06 eV higher. Among the states within 0.1 eV of the edge, that vertical distance falls to about 0.02 eV.", "The magnetic cell is twice as large as the crystal's primitive cell. That folds the bands, so the next band can be the same one, brought from another wavevector."], "on_the_method": {"known_error": "We have no test on magnets or on bands as narrow as its electrons' and holes', whose masses depend strongly on the functional and the U, and whose real carriers often hop as small polarons."}}, "run_times": {"this_property": ["r²SCAN+U single point with band energies, 6 runs (20 atoms, 256 k-points, spin-polarised): from 16 s (bands at 2 k-points) to 84 s (bands at 320 k-points) on 16 vCPUs (AMD EPYC), summing to 4.8 min.", "BoltzTraP2, band interpolation and Boltzmann transport (20 atoms, 10 bands, 277 irreducible k-points): 9 s on 4 vCPUs (Intel Xeon).", "Together these used 77 vCPU-minutes."]}}